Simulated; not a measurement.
{"formula": "CsNa2TeCl", "space_group": "Cmcm", "property": "band gap", "method": {"name": "HSE06, without phonons or spin–orbit coupling, but for the values that name the coupling", "program": "dft", "known_error": "In our tests on 150 semiconductors to which it gave 1 to 4 eV, HSE06 missed the measured gap by 0.3 eV on average, and was up to about 1 eV too narrow in ionic ones."}, "notes": ["The change that spin–orbit coupling makes to the gap is from HSE06 made self-consistent with it.", "In our tests on 16 gaps under 4 eV, HSE06 with the coupling was 0.2 eV narrower than measured on average, and it can be 1 eV narrower in an ionic crystal.", "Coordinates of k are in the reciprocal axes of the conventional cell."], "structure": {"cell": {"a": 5.022, "b": 14.948, "c": 8.919}, "sites": [["Cs", "4c", 0, 0.4472, 0.25], ["Na", "8f", 0, 0.1743, 0.0593], ["Te", "4c", 0, 0.7251, 0.25], ["Cl", "4a", 0, 0, 0]], "relaxed_in": "r²SCAN+rVV10", "starting_structure": "a calculated one from the Alexandria database"}, "values": {"band_gap_eV": 3.18, "gap_type": "indirect, but nearly direct", "valence_top_at": "zone-boundary point k = (0, 1, 0)", "conduction_bottom_at": "Γ", "least_direct_gap_eV": 3.2, "least_direct_gap_at": "Γ", "band_gap_with_spin_orbit_eV": 2.98, "gap_type_with_spin_orbit": "direct, or nearly so", "least_direct_gap_with_spin_orbit_eV": 2.98}, "ground_state": {"method": "r²SCAN+rVV10", "program": "dft", "energy_above_hull_meV_per_atom": 13, "band_gap_eV": 2.88, "band_gap_with_spin_orbit_eV": 2.71, "magnetic_order": "none"}, "run_times": {"this_property": ["HSE06 single point with band energies (10 atoms, 45 k-points, bands at 5 k-points): 23 s on 16 vCPUs (Intel Xeon).", "HSE06 single point (10 atoms, 12 k-points): 6 s on 16 vCPUs (AMD EPYC).", "HSE06+SOC single point (10 atoms, 12 k-points): 51 s on 16 vCPUs (Intel Xeon).", "Together these used 21 vCPU-minutes."]}}